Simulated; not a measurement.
{"formula": "Fe2IrPd2Pt2", "space_group": "C2/m", "property": "Bader charges", "method": {"name": "r²SCAN, with Bader's analysis of the density", "program": "our DFT code", "known_error": "In our tests on over 100 crystals, our DFT code's and VASP's mean charges of an element differed by 0.01 e in the median, and by about 0.3 e at most, in perchlorates, where our DFT code's match a calculation with all the electrons."}, "notes": ["A Bader charge is not an oxidation state: in a salt it's usually smaller, and in an alloy it also counts how the atoms share the space.", "Our own script averages the atoms' charges, and gives any maximum of the density on a bond between two like atoms of a non-metal or metalloid to those atoms.", "Electrons between the atoms, as in an electride, count as an atom's unless the density has a maximum there.", "The values leave out spin–orbit coupling.", "The remaining notes are on the crystal's structure and ground state.", "r²SCAN puts the magnetic metals Cr, Fe and Co too low in energy beside many of their compounds, so one that has been made can seem unstable, most of all where that element is among its competing phases.", "The magnetic orders were compared without spin–orbit coupling, which is strong on Ir, and can change which is lowest.", "r²SCAN can give a metal moments that are too large, or that the real one lacks, and can choose the wrong order."], "caution": "The crystal's structure or ground state is in some doubt; see the notes after the results.", "values": {"mean_charges_e": {"Fe": 0.85, "Ir": -0.53, "Pd": -0.19, "Pt": -0.4}, "mean_basin_volumes_Å3": {"Fe": 10.1, "Ir": 17.5, "Pd": 14.7, "Pt": 16.7}}, "structure": {"cell": {"a": 8.523, "b": 3.85, "c": 6.212, "beta": 99.39}, "sites": [["Fe", "4i", 0.2925, 0, 0.8491], ["Ir", "2a", 0, 0, 0], ["Pd", "4i", 0.4203, 0, 0.2678], ["Pt", "4i", 0.1413, 0, 0.4226]], "relaxed_in": "r²SCAN", "starting_structure": "a calculated one from the Alexandria database"}, "ground_state": {"method": "r²SCAN", "program": "our DFT code", "energy_above_hull_meV_per_atom": 93, "magnetic_order": "ferromagnetic", "kind_of_order_is_decided_in_this_method": false}, "notes_on_the_results": {"notes": ["The remaining notes are on the crystal's structure and ground state.", "The magnetic order is undecided, since the lowest states are too close to rank with confidence."]}, "run_times": {"this_property": ["Our DFT code, r²SCAN single point with Bader charges (7 atoms, 960 k-points, spin-polarised): 37 s on 16 vCPUs (AMD EPYC)."]}}